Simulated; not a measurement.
{"formula": "MoCoP2", "space_group": "Pnma", "property": "optical response and colour of a metal", "method": {"name": "r²SCAN", "program": "dft", "known_error": "In our tests on 21 metals, its reflectance near 633 nm missed the measured one by 4 percentage points in the median, but by 19 to 28 in copper, TiN and AuAl₂, and in an earlier test by 38 in VN."}, "notes": ["The spectrum is that of independent particles, without local fields or spin–orbit coupling. The free electrons' damping isn't calculated, but taken as 0.1 eV. The transitions between bands are smeared by 0.1 eV, and their lifetimes, which would smooth peaks and dips, are left out.", "A reflectance is a flat surface's at normal incidence, and the colour is that of its mirror reflection in daylight. They and ε are means over polarisations. The film is free-standing and has that mean ε, and the sunlight is AM1.5G. The sphere is far smaller than the wavelength, and a value for a range is a mean over photon energy.", "The lowest plasmon is taken as the first energy at which ε₁ rises through zero with an ε₂ under 2, or under 5 if that zero is sharp. The strongest peak of energy loss can lie far higher. Over 8 eV ε₁ often grazes zero, so the plasmon can be many eV wide, and another zero could have counted. Its energy hasn't been tested against measurement.", "The remaining notes are on the crystal's structure and ground state.", "r²SCAN puts the magnetic metals Cr, Fe and Co too low in energy beside many of their compounds, so one that has been made can seem unstable, most of all where that element is among its competing phases."], "caution": "The crystal's structure or ground state is in some doubt; see the notes after the results.", "values": {"unscreened_plasma_energy_of_free_electrons_eV": 2.88, "least_unscreened_plasma_energy_over_polarisations_eV": 2.31, "polarisation_of_plasmon_and_onset": "along b", "lowest_plasmon_eV": 22.56, "interband_onset_eV": null, "reflectance_percent": {"450 nm": 47, "550 nm": 47, "633 nm": 48, "650 nm": 48}, "permittivity_at_633_nm": {"ε1": 9.9, "ε2": 19}, "interband_ε2": {"0.5 eV": 37, "0.75 eV": 21, "1 eV": 23, "1.25 eV": 22, "1.5 eV": 20, "2 eV": 19, "3 eV": 17, "5 eV": 15}, "colour_CIELAB": {"L*": 75, "a*": -1, "b*": 1, "C*": 1}, "sunlight_absorbed_by_an_opaque_piece_percent": 50, "daylight_through_a_10_nm_film_percent": 23, "width_of_hyperbolic_range_eV": 0.0, "absorption_of_a_small_sphere_in_water_um2_per_um3": {"400 to 700 nm": 10, "700 to 1350 nm": 4.5}, "mean_interband_ε2_from_800_to_2500_nm": 23}, "structure": {"cell": {"a": 5.281, "b": 3.244, "c": 11.871}, "sites": [["Mo", "4c", 0.0095, 0.25, 0.169], ["Co", "4c", 0.0065, 0.25, 0.4126], ["P", "4c", 0.1398, 0.25, 0.6899], ["P", "4c", 0.2002, 0.25, 0.9636]], "relaxed_in": "r²SCAN", "starting_structure": "a calculated one from the Alexandria database"}, "ground_state": {"method": "r²SCAN", "program": "dft", "energy_above_hull_meV_per_atom": 32, "magnetic_order": "none"}, "notes_on_the_results": {"notes": ["The free electrons' plasma energy is 2.88 eV (2.6 along a, 3.5 along b and 2.3 along c). The plasmon is given for light polarised along b, where the crystal conducts best. That polarisation's ε₁ first rises through zero at 0.84 eV, but with an ε₂ of 18 that is too damped to count as a plasmon. The lowest zero that is sharp, or has little loss, is the plasmon at 22.56 eV.", "For light polarised along b, the ε₂ of the transitions between bands is already over 1 at 0.3 eV, the lowest energy that is looked at, so no onset is given. A clear window, in which it stays under 1 just above the plasmon, is looked for only where the plasmon lies under 5 eV.", "At 633 nm, by axis, ε is 13 + 13i along a, 12 + 21i along b and 5.2 + 24i along c. Depending on the polarisation, it reflects 42% along a, 49% along b and 53% along c, a contrast of 11 points.", "The absorption of a small sphere of it in water has no strong, clear peak between 0.5 and 5 eV, but rises to 29 μm² per μm³ by 5 eV. The sphere's plasmon needs ε₁ near −3.5 and a small ε₂.", "From 4.72 eV to 5.26 eV, ε₁ is negative for one polarisation and positive for another, and that is the widest of several such stretches. But to count as hyperbolic it has to be larger in size than ε₂ in both, and no such range is 0.05 eV wide. Within that stretch it comes nearest at 5.08 eV, where ε is 6.5 + 15i along a, −1.3 + 14i along b and 5.0 + 16i along c.", "The remaining notes are on the crystal's structure and ground state.", "The crystal lies 32 meV per atom above another structure of this formula, one from the Materials Project in space group P6_3/mmc."]}, "run_times": {"this_property": ["r²SCAN single point with independent-particle optics (16 atoms, 294 k-points, 147-point k-mesh for the optics, 189 bands, k·p interpolation between the k-points): 96 s on 4 vCPUs (AMD EPYC)."]}}